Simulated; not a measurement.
{"formula": "CaMg2Rh", "space_group": "Cmcm", "property": "Bader charges", "method": {"name": "r²SCAN, with Bader's analysis of the density", "program": "our DFT code", "known_error": "In our tests on over 100 crystals, our DFT code's and VASP's mean charges of an element differed by 0.01 e in the median, and by about 0.3 e at most, in perchlorates, where our DFT code's match a calculation with all the electrons."}, "notes": ["A Bader charge is not an oxidation state: in a salt it's usually smaller, and in an alloy it also counts how the atoms share the space.", "Our own script averages the atoms' charges, and gives any maximum of the density on a bond between two like atoms of a non-metal or metalloid to those atoms.", "Electrons between the atoms, as in an electride, count as an atom's unless the density has a maximum there."], "caution": "The crystal's structure or ground state is in some doubt; see the notes after the results.", "structure": {"cell": {"a": 4.253, "b": 10.461, "c": 7.987}, "sites": [["Ca", "4c", 0, 0.0562, 0.25], ["Mg", "8f", 0, 0.3387, 0.0613], ["Rh", "4c", 0, 0.7673, 0.25]], "relaxed_in": "r²SCAN", "starting_structure": "a calculated one from the Alexandria database"}, "values": {"mean_charges_e": {"Ca": 1.31, "Mg": 1.1, "Rh": -3.5}, "mean_basin_volumes_Å3": {"Ca": 15.7, "Mg": 12.4, "Rh": 48.2}}, "ground_state": {"method": "r²SCAN", "program": "our DFT code", "energy_above_hull_meV_per_atom": 15, "magnetic_order": "none"}, "notes_on_the_results": {"notes": ["The remaining notes are on the crystal's structure and ground state.", "The crystal lies 15 meV per atom above another structure of this formula, one built by analogy with a form of CaRhGa₂, in space group Pnma."]}, "run_times": {"this_property": ["Our DFT code, r²SCAN single point with Bader charges (8 atoms, 480 k-points): 24 s on 4 vCPUs (Intel Xeon)."]}}